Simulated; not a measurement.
{"material": "PdS₂ on InSe", "family": "stacked monolayers of unlike semiconductors", "design": {"first": "InSe", "second": "PdS2"}, "what": "The band offsets of one monolayer on another. The barrier for an electron is the second sheet's conduction edge less the first's, and for a hole the first's valence edge less the second's. Where a sheet's two faces are of different elements, the one named last faces the other sheet. A polar sheet's free structure may be given either way up. No sheet's stability was tested. Structures are Cartesian, in Å.", "method": "The programs are VASP 6.6.1 (our patched build r9) and our DFT code, both without spin polarisation. Each free sheet is relaxed in r²SCAN+rVV10 in VASP, within its structure type, after a rough relaxation in PBEsol. Its band edges against the vacuum are from HSE06 in VASP, plus a shift by spin–orbit coupling. Its r²SCAN edges, which are given for comparison, are also VASP's, without the coupling. For InSe, the spin–orbit shift is from r²SCAN in VASP. For PdS₂, the spin–orbit shift is from r²SCAN in VASP. A slightly strained common cell gives the spacing, the binding and the dipole that joining makes, which is added to the offsets. The stack is relaxed in r²SCAN+rVV10 in VASP, with no dipole correction, and then in our DFT code, with a dipole correction, to forces of 0.03 eV/Å. Its binding and dipole are from single points in r²SCAN+rVV10 in our DFT code, with a dipole correction and without spin–orbit coupling. The common cell stands for a twisted or incommensurate stack, on which the spacing and binding depend. The sheets' mixing of states and screening of each other are left out, as are excitons, and an alloy is one ordered cell. The check against measurements used only VASP, with spin–orbit shifts from r²SCAN, so the steps in our DFT code are untested against measurement.", "check_against_measurements": {"summary": "No barrier for electrons was scored against a measurement in this family. Five between dichalcogenides of Mo, W or Pt were missed by 0.07 eV on average (Baranowski 2017, Li 2021, Catanzaro 2023, Zhao 2024, Zhang 2025). The one that was found for another sheet, from MoS₂ into BN, is converted from two measurements for holes that disagree (Xing 2020, Huberich 2026), and the calculation is 1.3 eV under their mean. The barrier for holes failed its check, mostly through doubtful measurements that it missed by up to 2.8 eV, as from WSe₂ into SnS₂ (Zribi 2019). It was 0.4 to 0.5 eV too small into BN from three dichalcogenides (Ulstrup 2019, Sushko 2020, Magorrian 2022), and 0.4 too large from MoSe₂ into PbI₂ (Xiao 2020). From WS₂ into GaS it is 0.97 eV, against 0.58 for stoichiometric GaS and 0.92 for a sulphur-poor film (Lu 2021). The least change below is a guess from those misses. No binding energy was checked.", "properties": {"barrier for electrons": {"bar": "unchecked", "least_change_taken_as_resolved": "0.6 eV"}}, "failed": {"barrier for holes": "an error in a change of 1.12 eV, against a bar of 0.35 and 1.07 for predicting no change, mostly through three doubtful measurements among nine"}}, "caution": "Some of these results are doubtful; see the notes after them.", "first": {"name": "InSe", "formula": "InSe", "structure_type": "like GaSe, with pairs of bonded cations", "edges_against_the_facing_vacuum_eV": {"r2SCAN": {"valence": -6.247, "conduction": -4.191}, "HSE06": {"valence": -6.51, "conduction": -4.098}, "HSE06_with_spin_orbit_shift": {"valence": -6.481, "conduction": -4.092}}, "edges_in_this_cell's_zone": ["0.26 Å⁻¹ from Γ", "Γ"], "gap_eV": 2.388, "least_direct_gap_eV": 2.426, "vacuum_rise_from_far_to_facing_side_eV": 0.0, "before_relaxing": {"symbols": ["Se", "In", "In", "Se"], "cell": [[4.0348, 0.0, 0.0], [-2.0174, 3.494239, 0.0], [0.0, 0.0, 19.238218]], "positions": [[0.0, 2.329493, 7.0], [0.0, 0.0, 8.199109], [0.0, 0.0, 11.039109], [0.0, 2.329493, 12.238218]]}, "relaxed": {"symbols": ["Se", "In", "In", "Se"], "cell": [[4.011502, 0.0, 0.0], [-2.005751, 3.474063, 0.0], [0.0, 0.0, 19.338105]], "positions": [[-0.0, 2.316042, 7.0], [-0.0, 0.0, 8.276036], [-0.0, 0.0, 11.062069], [-0.0, 2.316042, 12.338105]]}}, "second": {"name": "PdS2", "formula": "PdS2", "structure_type": "pentagons, like PdSe₂", "edges_against_the_facing_vacuum_eV": {"r2SCAN": {"valence": -5.717, "conduction": -4.298}, "HSE06": {"valence": -6.219, "conduction": -3.982}, "HSE06_with_spin_orbit_shift": {"valence": -6.212, "conduction": -3.998}}, "edges_in_this_cell's_zone": ["0.41 Å⁻¹ from Γ", "0.81 Å⁻¹ from Γ"], "gap_eV": 2.214, "least_direct_gap_eV": 2.674, "vacuum_rise_from_far_to_facing_side_eV": -0.0, "before_relaxing": {"symbols": ["Pd", "Pd", "S", "S", "S", "S"], "cell": [[5.4168, 0.0, 0.0], [0.0, 5.5388, 0.0], [0.0, 0.0, 15.3176]], "positions": [[0.0, 0.0, 7.6588], [2.7084, 2.7694, 7.6588], [2.112552, -0.636962, 7.0], [-2.112552, 0.636962, 8.3176], [0.595848, 2.132438, 7.0], [-0.595848, -2.132438, 8.3176]]}, "relaxed": {"symbols": ["Pd", "Pd", "S", "S", "S", "S"], "cell": [[5.40475, 0.0, 0.0], [0.0, 5.522563, 0.0], [0.0, 0.0, 15.2937]], "positions": [[0.0, 0.0, 7.64685], [2.702375, 2.761282, 7.64685], [2.150235, 4.914822, 7.0], [3.254515, 0.607741, 8.2937], [0.55214, 2.15354, 7.0], [4.85261, 3.369023, 8.2937]]}}, "alignment": "type II, with electrons in InSe and holes in PdS₂, 2.11 eV apart", "barriers_from_first_into_second_eV": {"electron": 0.108, "hole": -0.282}, "stack": {"principal_strains": [[0.0111, -0.011], [0.0113, -0.0107]], "spacing_A": 3.185, "rigid_binding_meV_per_A2": 14.06, "rise_of_second_sheet_by_the_dipole_eV": 0.014, "before_relaxing": {"symbols": ["Se", "In", "In", "Se", "Se", "In", "In", "Se", "Se", "In", "In", "Se", "Se", "In", "In", "Se", "Se", "In", "In", "Se", "Se", "In", "In", "Se", "Se", "In", "In", "Se", "Se", "In", "In", "Se", "Se", "In", "In", "Se", "Se", "In", "In", "Se", "Se", "In", "In", "Se", "Se", "In", "In", "Se", "Se", "In", "In", "Se", "Se", "In", "In", "Se", "Se", "In", "In", "Se", "Pd", "Pd", "S", "S", "S", "S", "Pd", "Pd", "S", "S", "S", "S", "Pd", "Pd", "S", "S", "S", "S", "Pd", "Pd", "S", "S", "S", "S", "Pd", "Pd", "S", "S", "S", "S", "Pd", "Pd", "S", "S", "S", "S", "Pd", "Pd", "S", "S", "S", "S"], "cell": [[12.086632, 0.0, 0.0], [2.366735, 17.295196, 0.0], [0.0, 0.0, 23.970805]], "positions": [[10.189625, 5.765065, 7.0], [12.227551, 6.918078, 8.276036], [12.227551, 6.918078, 11.062069], [10.189625, 5.765065, 12.338105], [8.104728, 2.306026, 7.0], [10.142653, 3.459039, 8.276036], [10.142653, 3.459039, 11.062069], [8.104728, 2.306026, 12.338105], [8.386564, 16.142183, 7.0], [8.057755, 0.0, 8.276036], [8.057755, 0.0, 11.062069], [8.386564, 16.142183, 12.338105], [10.330544, 12.683144, 7.0], [12.368469, 13.836157, 8.276036], [12.368469, 13.836157, 11.062069], [10.330544, 12.683144, 12.338105], [8.245646, 9.224105, 7.0], [10.283571, 10.377118, 8.276036], [10.283571, 10.377118, 11.062069], [8.245646, 9.224105, 12.338105], [6.160748, 5.765065, 7.0], [8.198673, 6.918078, 8.276036], [8.198673, 6.918078, 11.062069], [6.160748, 5.765065, 12.338105], [4.07585, 2.306026, 7.0], [6.113775, 3.459039, 8.276036], [6.113775, 3.459039, 11.062069], [4.07585, 2.306026, 12.338105], [4.357687, 16.142183, 7.0], [4.028877, 0.0, 8.276036], [4.028877, 0.0, 11.062069], [4.357687, 16.142183, 12.338105], [6.301667, 12.683144, 7.0], [8.339592, 13.836157, 8.276036], [8.339592, 13.836157, 11.062069], [6.301667, 12.683144, 12.338105], [4.216769, 9.224105, 7.0], [6.254694, 10.377118, 8.276036], [6.254694, 10.377118, 11.062069], [4.216769, 9.224105, 12.338105], [2.131871, 5.765065, 7.0], [4.169796, 6.918078, 8.276036], [4.169796, 6.918078, 11.062069], [2.131871, 5.765065, 12.338105], [12.133605, 2.306026, 7.0], [2.084898, 3.459039, 8.276036], [2.084898, 3.459039, 11.062069], [12.133605, 2.306026, 12.338105], [12.415442, 16.142183, 7.0], [0.0, 0.0, 8.276036], [0.0, 0.0, 11.062069], [12.415442, 16.142183, 12.338105], [2.272789, 12.683144, 7.0], [4.310714, 13.836157, 8.276036], [4.310714, 13.836157, 11.062069], [2.272789, 12.683144, 12.338105], [12.274523, 9.224105, 7.0], [2.225816, 10.377118, 8.276036], [2.225816, 10.377118, 11.062069], [12.274523, 9.224105, 12.338105], [12.360495, 12.523711, 16.323955], [8.738119, 11.28834, 16.323955], [8.29575, 9.108986, 16.970805], [9.180488, 13.467694, 15.677105], [10.92885, 10.849172, 16.970805], [6.547389, 11.727509, 15.677105], [9.957624, 7.582227, 16.323955], [6.335247, 6.346855, 16.323955], [5.892879, 4.167502, 16.970805], [6.777617, 8.52621, 15.677105], [8.525978, 5.907687, 16.970805], [4.144517, 6.786025, 15.677105], [7.554752, 2.640742, 16.323955], [3.932376, 1.405371, 16.323955], [5.856742, 16.521213, 16.970805], [4.374745, 3.584725, 15.677105], [6.123107, 0.966202, 16.970805], [1.741645, 1.84454, 15.677105], [7.518615, 14.994454, 16.323955], [3.896239, 13.759082, 16.323955], [3.45387, 11.579729, 16.970805], [4.338608, 15.938437, 15.677105], [6.08697, 13.319914, 16.970805], [13.79214, 14.198251, 15.677105], [5.115743, 10.052969, 16.323955], [1.493367, 8.817598, 16.323955], [13.13763, 6.638244, 16.970805], [1.935736, 10.996952, 15.677105], [3.684098, 8.378429, 16.970805], [11.389269, 9.256767, 15.677105], [2.712872, 5.111485, 16.323955], [11.177128, 3.876113, 16.323955], [10.734759, 1.696759, 16.970805], [11.619497, 6.055467, 15.677105], [1.281226, 3.436945, 16.970805], [8.986397, 4.315282, 15.677105], [0.31, 0.17, 16.323955], [11.140991, 16.229824, 16.323955], [10.698622, 14.050471, 16.970805], [9.216625, 1.113983, 15.677105], [13.331722, 15.790656, 16.970805], [8.95026, 16.668994, 15.677105]]}, "relaxed": {"symbols": ["Se", "In", "In", "Se", "Se", "In", "In", "Se", "Se", "In", "In", "Se", "Se", "In", "In", "Se", "Se", "In", "In", "Se", "Se", "In", "In", "Se", "Se", "In", "In", "Se", "Se", "In", "In", "Se", "Se", "In", "In", "Se", "Se", "In", "In", "Se", "Se", "In", "In", "Se", "Se", "In", "In", "Se", "Se", "In", "In", "Se", "Se", "In", "In", "Se", "Se", "In", "In", "Se", "Pd", "Pd", "S", "S", "S", "S", "Pd", "Pd", "S", "S", "S", "S", "Pd", "Pd", "S", "S", "S", "S", "Pd", "Pd", "S", "S", "S", "S", "Pd", "Pd", "S", "S", "S", "S", "Pd", "Pd", "S", "S", "S", "S", "Pd", "Pd", "S", "S", "S", "S"], "cell": [[12.086632, 0.0, 0.0], [2.366735, 17.295196, 0.0], [0.0, 0.0, 23.975812]], "positions": [[10.07155, 5.709483, 7.105917], [12.121084, 6.84514, 8.341242], [12.14603, 6.826561, 11.118512], [10.090738, 5.748918, 12.3886], [7.975643, 2.261039, 7.108971], [9.994695, 3.402603, 8.388794], [9.978939, 3.401031, 11.178383], [7.944935, 2.247322, 12.438516], [8.277348, 16.090106, 7.053644], [7.913469, -0.061927, 8.364246], [7.89975, -0.068358, 11.157028], [8.230126, 16.047252, 12.371124], [10.232459, 12.630123, 7.020343], [12.237794, 13.785213, 8.311276], [12.238895, 13.793454, 11.100957], [10.242163, 12.608243, 12.369362], [8.138803, 9.167322, 7.061004], [10.179608, 10.317482, 8.292832], [10.202912, 10.316241, 11.069021], [8.194047, 9.218024, 12.390492], [6.040345, 5.722167, 7.109032], [8.065017, 6.872807, 8.364276], [8.064902, 6.888906, 11.149417], [6.079513, 5.716423, 12.472245], [3.948288, 2.275359, 7.099772], [5.970586, 3.412336, 8.378952], [5.9588, 3.415776, 11.163733], [3.949726, 2.204227, 12.394154], [4.209245, 16.119929, 7.041314], [3.888232, -0.067482, 8.305569], [3.878159, -0.08156, 11.079723], [4.197898, 16.085509, 12.314702], [6.19707, 12.614443, 7.031273], [8.22054, 13.76134, 8.300978], [8.22662, 13.748171, 11.084916], [6.166677, 12.672806, 12.347866], [4.131884, 9.143009, 7.076863], [6.137778, 10.318471, 8.344827], [6.147224, 10.329115, 11.137048], [4.134571, 9.205661, 12.453263], [2.056655, 5.698925, 7.105514], [4.048034, 6.862789, 8.415569], [4.055473, 6.865517, 11.218067], [2.031521, 5.696472, 12.47793], [12.005761, 2.281645, 7.098039], [1.939895, 3.399438, 8.397982], [1.920742, 3.386164, 11.191669], [11.972355, 2.253295, 12.471299], [12.279952, 16.108011, 7.055466], [-0.16419, -0.042717, 8.343319], [-0.200857, -0.032937, 11.132329], [12.269241, 16.07707, 12.43922], [2.143746, 12.62575, 7.016885], [4.173721, 13.779331, 8.259247], [4.170707, 13.785519, 11.031029], [2.17709, 12.650098, 12.342408], [12.193651, 9.149895, 7.053166], [2.124809, 10.321662, 8.310089], [2.162623, 10.327564, 11.0924], [12.223609, 9.164427, 12.321482], [12.535097, 12.607955, 16.220672], [8.914433, 11.363528, 16.342411], [8.491993, 9.157707, 16.917777], [9.311871, 13.557788, 15.722679], [11.11839, 10.935399, 16.950059], [6.731474, 11.812564, 15.728421], [10.121452, 7.661673, 16.167925], [6.515278, 6.420731, 16.183893], [6.076993, 4.250879, 16.843782], [6.932061, 8.624437, 15.632659], [8.705803, 5.962965, 16.805502], [4.337065, 6.877142, 15.503721], [7.721569, 2.714641, 16.208984], [4.122914, 1.480269, 16.252499], [6.039486, 16.624302, 17.009874], [4.570738, 3.646083, 15.531339], [6.303442, 1.066125, 16.96457], [1.960294, 1.890017, 15.50792], [7.679646, 15.07742, 16.377767], [4.072776, 13.827714, 16.2655], [3.612213, 11.642563, 16.887644], [4.556913, 16.00862, 15.672284], [6.232005, 13.395314, 17.01838], [13.986162, 14.280082, 15.545291], [5.272064, 10.124825, 16.271177], [1.649646, 8.888376, 16.16708], [1.223593, 6.686707, 16.73373], [2.089127, 11.072606, 15.575375], [3.825096, 8.426626, 16.829116], [11.53515, 9.381863, 15.599032], [2.890037, 5.18428, 16.07668], [11.345379, 3.956279, 16.046669], [10.944212, 1.79012, 16.76143], [11.762809, 6.159646, 15.429374], [1.440685, 3.524987, 16.717401], [9.126727, 4.382013, 15.489133], [0.50163, 0.24319, 16.171436], [11.321735, 16.30746, 16.231141], [10.917235, 14.138265, 16.92536], [9.36208, 1.181375, 15.545995], [13.520022, 15.870537, 16.840381], [9.107963, 16.751331, 15.693996]]}}, "notes_on_the_results": {"warnings": ["One barrier is too near zero for this method to settle the type of alignment.", "In this cell PdS₂ ripples by 0.3 Å from crest to trough, in r²SCAN+rVV10. The spacing is between the faces' mean heights, and the binding is against the sheets held in that shape."]}, "run_times": ["relaxation in r²SCAN+rVV10, in our DFT code (102 atoms): 136 s on 16 vCPUs (AMD EPYC).", "single point in r²SCAN+rVV10, in our DFT code, 3 runs (42 to 102 atoms): 19 to 47 s each on 16 vCPUs (AMD EPYC)."]}